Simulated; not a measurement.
{"formula": "WMo3B4", "space_group": "Imm2", "property": "orbital make-up of the electronic states", "method": {"name": "r²SCAN, with Löwdin's projections of the states", "program": "our DFT code", "known_error": "In our tests on 61 crystals, our DFT code and VASP agreed within 0.05 eV on a centre and 1 point on a share nine times in ten, but another choice of orbitals often changes a share by 10 to 60% of itself, and typically moves a centre by 0.1 eV, or by 0.3 for an early metal's d and 0.7 for a metal's p."}, "notes": ["Our DFT code projects the states on free atoms' orbitals, made orthogonal by Löwdin's method, and our own script averages over energy, so counts and shares are approximate.", "A shell's centre is the mean energy of the middle 80% of its filled states, over all its element's atoms, and its marks are the means around their 10% and 90% points. Its count includes its share of the bonds, so a formally empty shell has one too.", "Energies are from the Fermi level, and states are counted down to −17 eV. A shell may have gaps between its marks, so its centre is a mean and needn't be a level. Weight in a distant band can pull a mark far out, and the centre too.", "Densities of states are of both spins, and are converged to about 5%, except beside narrow peaks and in dips. Those at the Fermi level are averaged over about 0.1 eV, so beside a steep edge they take in its tail.", "The rest of the states lies in shells that aren't named, such as most elements' outer s, or in no orbital, as between the atoms. Most metals' empty p shells aren't projected on, so their neighbours' counts and shares take in part of that weight.", "These states are calculated without spin–orbit coupling, which would split W 5d."], "values": {"filled_shells": {"W 5d": {"electrons_per_atom": 4.9, "centre_eV": -4.21, "lower_mark_eV": -8.4, "upper_mark_eV": -1.0}, "Mo 4d": {"electrons_per_atom": 5.2, "centre_eV": -3.91, "lower_mark_eV": -7.9, "upper_mark_eV": -0.9}, "B 2p": {"electrons_per_atom": 2.5, "centre_eV": -5.67, "lower_mark_eV": -9.8, "upper_mark_eV": -2.9}}, "states_at_the_fermi_level_per_eV_per_atom": 0.31, "mean_states_per_eV_per_atom_in_ranges_from_the_fermi_level": {"−1.5 to 0 eV": 0.32, "−0.3 to 0 eV": 0.3, "0 to 0.3 eV": 0.32, "0 to 1.5 eV": 0.52}, "shares_at_the_fermi_level_percent": {"Mo 4d": 67, "W 5d": 17, "B 2p": 13, "the rest": 3}, "states_at_the_fermi_level_per_eV_per_atom_of_its_element": {"W 5d": 0.42, "Mo 4d": 0.55, "B 2p": 0.079}}, "structure": {"cell": {"a": 3.117, "b": 3.121, "c": 16.946}, "sites": [["W", "2a", 0, 0, 0], ["Mo", "2a", 0, 0, 0.3946], ["Mo", "2b", 0, 0.5, 0.2507], ["Mo", "2b", 0, 0.5, 0.6437], ["B", "2a", 0, 0, 0.5414], ["B", "2a", 0, 0, 0.8525], ["B", "2b", 0, 0.5, 0.1026], ["B", "2b", 0, 0.5, 0.7917]], "relaxed_in": "r²SCAN", "starting_structure": "a calculated one from the Open Quantum Materials Database"}, "ground_state": {"method": "r²SCAN", "program": "our DFT code", "energy_above_hull_meV_per_atom": 0, "magnetic_order": "none"}, "notes_on_the_results": {"notes": ["Within 1.5 eV of the Fermi level the density of states, per eV and atom and averaged over about 0.1 eV, is highest (0.69) at the upper end of that range. Within 1.5 eV of the Fermi level it is lowest (0.29) at −0.50 eV."]}, "run_times": {"this_property": ["Our DFT code, r²SCAN single point with density of states (8 atoms, 12×12×12 k-mesh, 21×21×21 k-mesh for the density of states): 53 s on 16 vCPUs (AMD EPYC)."]}}